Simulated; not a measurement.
{"formula": "Ba4Sr2Pd", "space_group": "C2/m", "property": "Bader charges", "method": {"name": "r²SCAN, with Bader's analysis of the density", "program": "our DFT code", "known_error": "In our tests on over 100 crystals, our DFT code's and VASP's mean charges of an element differed by 0.01 e in the median, and by about 0.3 e at most, in perchlorates, where our DFT code's match a calculation with all the electrons."}, "notes": ["Sites are numbered by element in the order of the structure's list, and are given only where an element's atoms differ by 0.05 e or more.", "A Bader charge is not an oxidation state: in a salt it's usually smaller, and in an alloy it also counts how the atoms share the space.", "Our own script averages the atoms' charges, and gives any maximum of the density on a bond between two like atoms of a non-metal or metalloid to those atoms.", "Electrons between the atoms, as in an electride, count as an atom's unless the density has a maximum there."], "caution": "The crystal's structure or ground state is in some doubt; see the notes after the results.", "structure": {"cell": {"a": 16.521, "b": 4.548, "c": 10.742, "beta": 105.02}, "sites": [["Ba", "4i", 0.1413, 0, 0.5279], ["Ba", "4i", 0.469, 0, 0.1825], ["Sr", "4i", 0.1884, 0, 0.1369], ["Pd", "2a", 0, 0, 0]], "relaxed_in": "r²SCAN", "starting_structure": "a calculated one from the Alexandria database"}, "values": {"mean_charges_e": {"Ba": 0.41, "Sr": 0.18, "Pd": -2.01}, "charges_of_unlike_sites_e": {"Ba1": 0.05, "Ba2": 0.77}, "mean_basin_volumes_Å3": {"Ba": 56.0, "Sr": 58.1, "Pd": 49.6}}, "ground_state": {"method": "r²SCAN", "program": "our DFT code", "energy_above_hull_meV_per_atom": 7, "magnetic_order": "antiferromagnetic"}, "notes_on_the_results": {"notes": ["The remaining notes are on the crystal's structure and ground state.", "Only some starts reach its moments, and DFT often gives such a metal moments that the real one lacks, so this one's may not be real."]}, "run_times": {"this_property": ["Our DFT code, r²SCAN single point with Bader charges (14 atoms, 144 k-points, spin-polarised): 13 min on 16 vCPUs (AMD EPYC)."]}}